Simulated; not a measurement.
{"formula": "V4SiC2S", "space_group": "P-6m2", "property": "electric field gradients and quadrupole couplings", "method": {"name": "r²SCAN", "program": "dft", "known_error": "In our tests on 74 crystals, 83 quadrupole couplings of various elements lay typically 10% from the measured ones, and within 25% four times in five, though small ones can be far off."}, "notes": ["The gradients are for atoms at rest. Vzz is the tensor's principal value of largest size. A coupling is the size of eQVzz/h, for the isotope's tabulated quadrupole moment Q (Stone, IAEA, INDC(NDS)-0833, 2021). A site's number counts its element's sites in the structure's order."], "caution": "Some of these results are doubtful; see the notes after them.", "values": {"sites": {"V1": {"Vzz_1e21_V_per_m2": 1.58, "asymmetry": 0.0, "Vzz_axis": "along c", "isotope": "51V", "quadrupole_coupling_size_MHz": 1.99, "highest_NQR_line_MHz": 0.426}, "V2": {"Vzz_1e21_V_per_m2": 0.65, "asymmetry": 0.0, "Vzz_axis": "along c", "isotope": "51V", "quadrupole_coupling_size_MHz": 0.822, "highest_NQR_line_MHz": 0.176}, "Si": {"Vzz_1e21_V_per_m2": -6.14, "asymmetry": 0.0}, "C": {"Vzz_1e21_V_per_m2": 0.32, "asymmetry": 0.0}, "S": {"Vzz_1e21_V_per_m2": 2.23, "asymmetry": 0.0, "isotope": "33S", "quadrupole_coupling_size_MHz": 3.74, "highest_NQR_line_MHz": 1.87}}}, "structure": {"cell": {"a": 3.042, "c": 11.185}, "sites": [["V", "2g", 0, 0, 0.3526], ["V", "2h", "1/3", "2/3", 0.1634], ["Si", "1a", 0, 0, 0], ["C", "2i", "2/3", "1/3", 0.2568], ["S", "1d", "1/3", "2/3", 0.5]], "relaxed_in": "r²SCAN", "starting_structure": "a calculated one from the Open Quantum Materials Database"}, "ground_state": {"method": "r²SCAN", "program": "dft", "energy_above_hull_meV_per_atom": 106, "magnetic_order": "none"}, "notes_on_the_results": {"notes": ["By Löwdin's projections, V1's d orbitals hold 3.93 electrons, and dxy + dx²−y² − (dxz + dyz)/2 − dz² is +0.13, with z along the axis of Vzz; V2's d orbitals hold 3.95 electrons, and dxy + dx²−y² − (dxz + dyz)/2 − dz² is −0.02, with z along the axis of Vzz. These counts move charge from anions to cations, so they compare only between sites with like neighbours, and to about 0.03 electron. A positive imbalance makes Vzz more positive, but uneven p orbitals, which aren't counted, often outweigh it.", "At Si, C and S, a coarser mesh of k-points may change the gradient by up to a quarter, or by 0.04 × 10²¹ V/m² where it is small."]}, "run_times": {"this_property": ["r²SCAN single point with electric field gradients (8 atoms, 5,832 k-points): 10 s on 16 vCPUs (AMD EPYC).", "r²SCAN single point with electric field gradients (8 atoms, 2,646 k-points): 28 s on 4 vCPUs (AMD EPYC).", "r²SCAN single point (8 atoms, 1,280 k-points): 17 s on 4 vCPUs (AMD EPYC).", "Together these used 5.7 vCPU-minutes."]}}